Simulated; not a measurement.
{"formula": "CaTiF5", "space_group": "C2/c", "property": "magnetic ground state among collinear orders", "method": {"name": "r²SCAN+U (U = 1.4 eV on Ti)", "program": "dft", "known_error": "On oxides and halides with a U in our tests, it told rightly whether a magnet has a net moment or is an antiferromagnet in 158 of 184, missed measured ordered moments by 0.3 μB on average, and gave an order to 10 of 11 that really have none."}, "notes": ["The moments are spins alone, and a site's is that within a sphere whose radius is about 0.4 of its atom's shortest bond.", "In our tests on five chlorides and bromides, the gap in r²SCAN with a U was up to 1.5 eV too narrow. We have tested no fluoride, whose gap may be several eV too narrow.", "A U can give moments to a compound with one d electron that really has none, as it does the metal SrVO₃, and VO₂, whose ions really pair."], "caution": "Some of these results are doubtful; see the notes after them.", "values": {"magnetic_order": "ferromagnetic", "kind_of_order_is_decided_in_this_method": false, "net_moment_μB_per_formula_unit": 1.0, "magnetisation_T": 0.11, "site_moments_μB": {"Ti": 0.7}, "list_of_orders": [{"order": "parallel spins", "energy_meV_per_magnetic_atom": 0}, {"order": "spins opposed in none of the Ti–Ti pairs at 3.84 Å, half at 5.62 Å and all at 6.61 Å", "energy_meV_per_magnetic_atom": 0.0}, {"order": "spins opposed in none of the Ti–Ti pairs at 3.84 Å, all at 5.62 Å and none at 6.61 Å", "energy_meV_per_magnetic_atom": 0.1}, {"order": "spins opposed in half of the Ti–Ti pairs at 3.84 Å, 1/4 at 5.62 Å and none at 6.61 Å", "energy_meV_per_magnetic_atom": 1.0}, {"order": "spins opposed in all of the Ti–Ti pairs at 3.84 Å, half at 5.62 Å and none at 6.61 Å", "energy_meV_per_magnetic_atom": 2.0}]}, "structure": {"cell": {"a": 9.09, "b": 6.614, "c": 7.679, "beta": 114.9}, "sites": [["Ca", "4e", 0, 0.4579, 0.25], ["Ti", "4a", 0, 0, 0], ["F", "4e", 0, 0.0966, 0.25], ["F", "8f", 0.0115, 0.3013, 0.9688], ["F", "8f", 0.2295, 0.0211, 0.6192]], "relaxed_in": "r²SCAN+U (U = 1.4 eV on Ti)", "starting_structure": "a measured one from the Crystallography Open Database"}, "ground_state": {"method": "r²SCAN+U", "program": "dft", "energy_above_hull_meV_per_atom": 0}, "notes_on_the_results": {"notes": ["By their coarse meshes of k-points, the list's energies can be several meV off.", "The magnetic order is undecided, since the lowest states are too close to rank with confidence. One of them has opposed spins and no net moment, and the values are for another. The pairs that F bridges at over 140° are Ti–F–Ti at 3.84 Å (143°).", "This is the lowest state found from nine collinear starts. The list's distances and energies, per Ti, are from rougher runs with fewer k-points, on the structure relaxed from parallel spins. With the full k-points, and relaxed only where that promised a gain, the best other state lies within 0.1 meV per Ti of it. In the rougher runs, an opposed order at +2.0 meV per Ti has a gap in r²SCAN+U that is 0.22 eV wider than parallel spins'. The list leaves out further states, from +1.1 up.", "The electrons with a U may settle in several states, and this is the lowest that a search found in this cell."]}}